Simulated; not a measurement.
{"film": "Ir", "face": "Ir(211)", "precursor": "Ir(cod)Cp", "co_reactants": ["H2O"], "abbreviations": {"cod": "1,5-cyclooctadiene, C8H12", "CpH": "cyclopentadiene, C5H6", "Cp": "cyclopentadienyl, C5H5"}, "about": "A calculated cycle of thermal atomic layer deposition (ALD), in growth on one face of the film itself, so it says nothing of nucleation on another material. Its values are calculated, and use a measurement only where they say so. The precursor and the process may never have been tried, and volatility wasn't calculated. * marks an adsorbed species, (g) a gas and (s) a solid. Formulas show which atoms are joined, and no multiple bonds.", "caveat": "In rev-vdW-DF2's tests of this slab with Cl, CO and an adatom, a finer k-mesh than the energies' moved an energy of adsorption by up to 0.008 eV (0.4%), a wider cell (where the site was the same) by 0.009 eV (0.5%), and more held layers by 0.02 eV (1.2%), where the percentages are of those energies' mean size.", "series": ["Thermal ALD on Ir(211) with H2O, in which the metal's precursor changes", "Thermal ALD on Ir(211) from Ir(cod)Cp, in which the co-reactant changes", "Thermal ALD from Ir(cod)Cp and H2O, in which the film or its face changes"], "conditions": "Ir(cod)Cp at 10 Pa for 2 s, then H2O at 100 Pa for 10 s, each followed by 5 s in vacuum.", "method": {"slab": "The slab was cut from the crystal at rev-vdW-DF2's lattice (a = 3.859 Å), and is 8.5 Å thick, with its lowest 50% of atoms held. It has (111) terraces three atoms wide, between (100) steps.", "dft": "Plane-wave PAW DFT in our DFT code. Each adsorbed fragment and each step was calculated alone on a slab about 11 to 14 Å wide. Learned potentials proposed poses and paths, and rev-vdW-DF2 gave the structures and the adsorbates' harmonic vibrations. r²SCAN+rVV10, optB88-vdW and RPBE are single points on those. optB88-vdW is close kin to rev-vdW-DF2, so their agreement shows little. RPBE has no dispersion, and can leave a molecule unbound on those structures, which acts as a false barrier to its landing, so its kinetics means little for bulky precursors.", "network": "The steps were listed by rule: the loss of each ligand, the scissions of small fragments, chosen transfers of H and of ligands, and the ways to volatile products. A step outside that list may be faster. A metal complex or silane that any of our cycles doses is taken only in the pose in which it lands, even where a step makes it on the face. Some have a form that is lower by 0.2 to about 2 eV, so such a step can be far too slow. A larger ligand breaks down only by the one or two routes that a rough search with the learned potential PET-MAD found easiest, and takes H in one order. That choice matters: for one Ru precursor, adding other cycles' carbon fragments cut the growth 7 to 600 times, and the precursor's own deposition thousands of times.", "rates": "Harmonic transition-state theory, on the adsorbates' own modes less a saddle's lowest, with those under 50 cm⁻¹ raised to that, and ideal gases with their full entropy. There's no tunnelling, and equivalent paths count once. Diffusion and a molecule's landing in its adsorbed state are assumed to have no barrier. An atom joins or leaves a solid, with no barrier, as a bare adatom. On a flat face a lone one usually lies well above the solid, so the last ligand may leave more easily at a real step or island. A metal atom can also do so with one of the face's O, as at a kink, and in a further run with one halogen. Either can give etching, which may or may not be real. Where DFT's layers of a compound film's own elements, or of Al or Zn, gather into islands, atoms also pass straight between those and the solids, which can speed etching as well as growth, though a step's values are a lone adatom's. Other atoms first have to leave theirs.", "simulation": "Our own mean-field rate equations, with 15 sites a nm² and nothing fitted to measurements, ran from the clean face for up to 100 cycles. Residues can go on building up for thousands, so even a growth that isn't marked as still changing may later fall, or stop. By-products never return, one with a metal, Si or B but no C or H leaves no faster than its vapour pressure in that functional allows (where it isn't also a reactant, and the calculated solids and 100 Pa of O2 can make it up; RPBE's is often many powers of ten above the others', and can give false etching), and the face keeps its structure. In a cycle, residues stay on top and block the face, and a solid that their chemical potentials favour is only noted. The precursor was also run by itself, on the steps that all its cycles on this face share, and once more with its metal's carbides, nitrides, oxides and phosphides free to grow and one atomic layer of the film within reach. Any carbon of its own can also become graphite, with no barrier, in a third such run, and in no other. In those three its own O, and its N except on a nitride, are crowded as its other fragments are. No other solid has a surface of its own, so the model can miss the growth of an oxide that ends a real window. The cycles ended sooner only where they repeated exactly, or were very slow to integrate. Any others are marked as still changing if their deposit varied by over 5% plus 0.005 atoms a nm² in the last 30, unless they swing. A swing's mean can depend on the time steps. Bare foreign adatoms that are under 1e-20 a site name no solid, unless the face also holds islands of them, or bare carbon chains.", "crowding": "A fragment's binding weakens as in DFT's layers of it, or of one with the same two or more atoms other than H, and steeply beyond the densest, which a small cell can make too sharp for a large ligand. Any other, and NH3, is raised by the layer's spreading pressure times its van der Waals footprint, and if it's volatile by at most its binding. Any attraction in DFT's layers is left out, unless single atoms gather into islands. A gas with a calculated vapour pressure counts as volatile above 1e-4 Pa, a sharp switch that can itself start or stop the growth. Only this cycle's own layers lend their curves, so another cycle on this face may crowd the same fragment differently. A molecule that may lie on top of the layer takes almost no room, so one that evaporates slowly can pile up past a layer. A metal complex's saddle is raised as its reactants are, and any other by the mean of its two sides. There are no hydrogen bonds between unlike species, so NH3 and H2O are hindered too much. In 5678 of our rev-vdW-DF2 calculations of a fragment or a saddle in a layer of another, made after this rule was chosen, the mean rise was 0.52 eV, and 0.80 eV by this rule, whose mean error was 0.50 eV (77% of the rises' mean size). 40% of those layers were of O, CO, Cl or F, and 75% on pure metals. A full layer can jam, since a step's products need their whole size in it, which can give a false lack of growth. Growth can be very sensitive to those sizes: making one residue 7% smaller cut one cycle's a hundredfold, and giving fragments that differ only in H their own sizes, in place of one, moved some onsets by over 200 K, in several functionals alike. The model also assumes that H crowds only H, that bare metal atoms crowd only each other, that a co-reactant's own O, N, halogen, Si, B, Al or Zn species crowd only each other (but for O beside a halide or oxide precursor), and that all the rest crowd each other. In DFT's layers those groups do crowd each other. The assumption stands in for a real layer's defects and for reactions on top of it, so the groups' amounts can add up to more than a real face holds. One further run has a single group. Where a layer was calculated in two cells, and its lone fragment binds more strongly in the wider one than in the narrower, that gain is left out, as is any smaller repulsion."}, "checks_against_measurements": ["This model missed our pass mark against published processes (70% of each outcome right, and temperatures within 50 K, better than guessing their median and 75% in order). So did an earlier version, whose cases guided its changes. It ran at its own doses, on flat faces, and is fitted to no case, but wasn't built blind to any. Growth counted, self-limited or not, at any temperature that the paper tried, unless one foreign solid stayed favoured. The figures are rev-vdW-DF2's. Its new cases are too few for a pass. Of 6 processes that grew the metal, it grew it in 3, but all of those are just old cases with one more dose. In 6 that grew an oxide or a nitride, it grew no metal, but nothing else either. For 7 precursors, its temperatures of decomposition were a mean 219 K from the published ones (42% of the absolute temperature; +162 K with its sign), or 120 K (23%; +40 K) if their carbon can become graphite, against 85 K for guessing their median. Many of the published ones are only upper bounds, and one is disputed. On the old cases, which are no test of the changes, it grew the metal in 19 of the 24 that did (RPBE in 4, and rev-vdW-DF2 in 2 if every adsorbate crowds every other), and wrongly in 3 of the 11 that didn't. It was off by 78 K (16%; +58 K) in 18 lowest reported temperatures of growth, against 47 K for guessing, and by 267 K (50%; +255 K) in 8 of decomposition, or 126 K (24%; +37 K) with graphite, against 86 K. Temperatures outside 50 to 650 °C count as those ends, and without graphite 9 of the 15 precursors didn't decompose below 650 °C. Most of the processes that grew the metal burn the ligands of Ru, Rh or Ir, and none confirms the model's growth from a chloride, or of a silicide or an aluminide.", "Against the tabulated enthalpies of 26 whole reactions of 12 precursors (halides, carbonyls and RuO₄), for each molecule of precursor, the mean absolute error was 1.57 eV (47% of the mean size) in rev-vdW-DF2, 1.59 (47%) in r²SCAN+rVV10, 1.94 (57%) in optB88-vdW and 1.76 (52%) in RPBE. Every one was too far uphill in every method, so the methods' spread doesn't show this error. VASP repeated three of them in all but RPBE, and was a further 0.05 to 0.36 eV uphill (2% to 13% of the error). In rev-vdW-DF2, 93 differences between them of over 0.3 eV (5.1 on average) were 15% off, and 95% had the right sign. So rev-vdW-DF2 missed our pass mark (0.5 eV and 15%). For 3 that burn two precursors' ligands, the mean absolute error was 5.53 eV (8.9% of the mean size) in rev-vdW-DF2, 4.46 (7.1%) in r²SCAN+rVV10, 5.67 (9.1%) in optB88-vdW and 4.88 (7.8%) in RPBE. So rev-vdW-DF2 missed our pass mark (the same).", "Against 15 barriers of small molecules on Ru, Rh, Ir and NiAl, derived from measurements (three are those of functionals that match molecular beams, one of them RPBE), the mean absolute error was 0.41 eV (46% of the mean size) in rev-vdW-DF2, 0.50 (55%) in r²SCAN+rVV10, 0.35 (39%) in optB88-vdW and 0.16 (18%) in RPBE. On average rev-vdW-DF2 put the 7 from the gas 0.56 eV (77%) too low, the 5 splittings on the surface 0.29 eV (31%) too low and the 3 recombinations 0.28 eV (22%) too high. In rev-vdW-DF2, 29 differences between them of over 0.2 eV (0.87 on average) were 58% off, and 86% had the right sign. So rev-vdW-DF2 missed our pass mark (0.2 eV and 25%, with differences under 50% off and 85% right in sign). RPBE met it. Trends between faces are barely tested. No measured case had a halogen, a precursor or a large ligand, or was on Mo or a silicide.", "Against 9 binding energies of H, O and small molecules on Ru, Rh and Ir, derived from measurements, the mean absolute error was 0.33 eV (29% of the mean size) in rev-vdW-DF2, 0.49 (43%) in r²SCAN+rVV10, 0.33 (29%) in optB88-vdW and 0.29 (25%) in RPBE. In rev-vdW-DF2, all of them were too strong. RPBE's error is mostly that of NH₃ and two alkanes, which it binds too weakly or not at all. In rev-vdW-DF2, 7 differences between them of over 0.2 eV (0.61 on average) were 25% off, and 100% had the right sign. So rev-vdW-DF2 missed our pass mark (0.2 eV and 25%, with differences under 50% off and 85% right in sign). Trends between faces are barely tested. No measured case had a halogen, a precursor or a large ligand, or was on Mo or a compound."], "this_network": {"fragments": 86, "steps": {"with a saddle": 112, "with no saddle on their lowest proposed path": 4, "with an estimated top": 1}, "layers": 13}, "how_steps_are_given": "Each functional's list is the reaction energy and the barrier (electronic, in eV), and log10 of the rate constant per second at 200, 300 and 400 °C. All are for the bare face, and count from reactants that lie apart, so crowding changes them. A rate is the constant times each reactant's coverage, and a landing's is for one site at its dose's pressure. The bonds and the prefactor are rev-vdW-DF2's, and the prefactor goes with the electronic barrier at 300 °C. The lists of fastest steps rank only scissions, chosen transfers and desorption, and not additions or most other reverse steps, which may be faster.", "cycle": {"simulation": "rev-vdW-DF2's at 375 °C", "outcome": "self-limited growth", "its last cycle's balance for each Ir atom, to two figures, without traces but with side reactions, which an endless supply of gas can make huge": "Ir(cod)Cp(g) + 23 H2O(g) → Ir(s) + 0.061 CpH(g) + 11 CO2(g) + 2.1 CO(g) + 32 H2(g)", "route": "One closed route along that cycle's net flows, for one unit of Ir. Others run beside it, so its net reaction needn't be the balance.", "net": {"reaction": "Ir(cod)Cp(g) + 26 H2O(g) → Ir(s) + 13 CO2(g) + 69/2 H2(g)", "electronic energy, and free energy at 200, 300 and 400 °C with each gas at 1 bar, in eV": {"rev-vdW-DF2": [11.45, -5.3, -7.52, -9.83], "r²SCAN+rVV10": [14.17, -2.57, -4.79, -7.11], "optB88-vdW": [10.01, -6.74, -8.95, -11.27], "RPBE": [10.06, -6.68, -8.9, -11.21]}, "agreement": "The functionals agree on the sign at 300 °C, where they differ by up to 4.16 eV, or 55% of its mean size.", "by_other_methods": {"about": "Enthalpy at 298 K, partly from measurement. The gases and the solid's free atoms are in each method, in Gaussians, with rev-vdW-DF2's vibrations. The atoms condense by their elements' measured enthalpies of sublimation (CRC Handbook, 2000), and a compound forms from its elements in rev-vdW-DF2. It has no spin–orbit coupling, whose lowering of a heavy atom would put deposition further downhill. No rate or simulation uses it. Against the tabulated enthalpies of 12 reductions of gaseous halides and oxides by H₂, the mean absolute error was 0.46 eV (20% of the mean size) in ωB97M-V, 0.55 (23%) in ωB97M(2) and 0.35 (15%) in CCSD(T). So ωB97M-V missed our pass mark (0.5 eV and 15%). On the 26 reactions by which the slabs' methods were checked, the mean absolute error was 0.72 eV (21% of the mean size) in ωB97M-V, 0.85 (25%) in ωB97M(2) and 0.32 (9.4%) in CCSD(T). On the 3 that burn ligands, the mean absolute error was 1.68 eV (2.7% of the mean size) in ωB97M-V, 1.68 (2.7%) in ωB97M(2) and 0.32 (2.1%) in CCSD(T) (on the 1 that gave a value). No scored case had Rh or Ir.", "enthalpy_at_25_°C_eV": {"CCSD(T)": 10.9, "ωB97M-V": 10.71, "ωB97M(2)": 10.52}}}, "doses": [{"dose": "Ir(cod)Cp", "sum": "Ir(cod)Cp(g) → Ir(s) + 1/2 CHCCCHCHC* + 5/2 CCHCHC* + 21/4 H2(g)", "steps": [{"step": "Ir(cod)Cp(g) → Ir(cod)(Cp)*", "rev-vdW-DF2": [-4.24, 0.0, 3.6, 3.6, 3.5], "r²SCAN+rVV10": [-4.94, 0.0, 3.6, 3.6, 3.5], "optB88-vdW": [-4.05, 0.0, 3.6, 3.6, 3.5], "RPBE": [-0.86, 0.0, 3.6, 3.6, 3.2]}, {"step": "Ir(cod)(Cp)* → Ir(cod)* + (Cp)*", "note": "Its lowest proposed path had no saddle. Any further barrier is the height of a pose on that path over the lowest one.", "rev-vdW-DF2": [-1.65, 0.13, 12.9, 13.1, 13.1], "r²SCAN+rVV10": [-1.72, 0.16, 12.6, 12.9, 13.1], "optB88-vdW": [-1.71, 0.12, 13.0, 13.1, 13.1], "RPBE": [-2.41, 0.0, 13.0, 13.1, 13.1], "log10_prefactor": 14.2}, {"step": "Ir(cod)* → Ir(cyclo[CCH2CH2CHCHCH2CH2CH])* + H*", "rev-vdW-DF2": [-0.63, 0.16, 12.1, 12.2, 12.2], "r²SCAN+rVV10": [-0.75, 0.1, 12.8, 12.7, 12.7], "optB88-vdW": [-0.53, 0.28, 10.8, 11.1, 11.3], "RPBE": [-0.56, 0.25, 11.1, 11.4, 11.5], "bonds_at_the_saddle": "C–H 1.43 Å", "log10_prefactor": 13.6}, {"step": "Ir(cyclo[CCH2CH2CHCHCH2CH2CH])* → Ir* + cyclo[CCH2CH2CHCHCH2CH2CH]*", "rev-vdW-DF2": [0.36, 1.82, -4.9, -1.6, 0.7], "r²SCAN+rVV10": [0.26, 1.94, -6.2, -2.6, -0.2], "optB88-vdW": [0.42, 1.72, -3.8, -0.7, 1.5], "RPBE": [0.52, 1.71, -3.7, -0.6, 1.6], "bonds_at_the_saddle": "Ir–C 2.33 Å", "log10_prefactor": 14.5}, {"step": "cyclo[CCH2CH2CHCHCH2CH2CH]* → cyclo[CCH2CH2CCHCH2CH2CH]* + H*", "rev-vdW-DF2": [-0.38, 0.25, 11.1, 11.4, 11.6], "r²SCAN+rVV10": [-0.35, 0.33, 10.2, 10.7, 11.0], "optB88-vdW": [-0.34, 0.3, 10.6, 11.0, 11.3], "RPBE": [-0.25, 0.38, 9.7, 10.2, 10.6], "bonds_at_the_saddle": "C–H 1.55 Å", "log10_prefactor": 13.6}, {"step": "cyclo[CCH2CH2CCHCH2CH2CH]* → cyclo[CCCH2CH2CCHCH2CH2]* + H*", "rev-vdW-DF2": [-0.88, 0.03, 13.0, 13.1, 13.1], "r²SCAN+rVV10": [-1.05, 0.0, 13.0, 13.1, 13.1], "optB88-vdW": [-0.81, 0.1, 12.6, 12.7, 12.7], "RPBE": [-0.87, 0.04, 13.0, 13.1, 13.1], "bonds_at_the_saddle": "C–H 1.32 Å", "log10_prefactor": 13.3}, {"step": "cyclo[CCCH2CH2CCHCH2CH2]* → cyclo[CCCH2CH2CHCCH2CH]* + H*", "rev-vdW-DF2": [-0.27, 0.73, 6.5, 7.6, 8.5], "r²SCAN+rVV10": [-0.33, 0.73, 6.5, 7.7, 8.5], "optB88-vdW": [-0.19, 0.83, 5.4, 6.8, 7.7], "RPBE": [-0.15, 0.87, 5.1, 6.5, 7.5], "bonds_at_the_saddle": "C–H 1.57 Å", "log10_prefactor": 14.1}, {"step": "cyclo[CCCH2CH2CHCCH2CH]* → CCH2CH2CHCCH2CHC*", "rev-vdW-DF2": [-0.14, 0.92, 3.9, 5.6, 6.7], "r²SCAN+rVV10": [-0.28, 0.89, 4.2, 5.8, 6.9], "optB88-vdW": [-0.09, 0.93, 3.8, 5.4, 6.6], "RPBE": [-0.01, 0.87, 4.4, 6.0, 7.1], "bonds_at_the_saddle": "C–C 1.93 Å", "log10_prefactor": 13.6}, {"step": "CCH2CH2CHCCH2CHC* → CCH2CH2CCCH2CHC* + H*", "rev-vdW-DF2": [-0.63, 0.95, 4.4, 5.9, 7.0], "r²SCAN+rVV10": [-0.73, 0.95, 4.4, 5.9, 7.0], "optB88-vdW": [-0.57, 1.18, 2.0, 4.0, 5.3], "RPBE": [-0.8, 1.49, -1.3, 1.2, 2.9], "bonds_at_the_saddle": "C–H 1.43 Å", "log10_prefactor": 14.3}, {"step": "CCH2CH2CCCH2CHC* → CCH2CH2C* + CCH2CHC*", "rev-vdW-DF2": [-0.3, 1.37, -1.0, 1.4, 3.2], "r²SCAN+rVV10": [-0.43, 1.38, -1.2, 1.3, 3.0], "optB88-vdW": [-0.28, 1.46, -2.0, 0.6, 2.4], "RPBE": [0.0, 1.69, -4.4, -1.4, 0.7], "bonds_at_the_saddle": "C–C 1.83 Å", "log10_prefactor": 13.4}, {"step": "(Cp)* → cyclo[CCHCHCHCH]* + H*", "rev-vdW-DF2": [0.11, 1.16, 2.7, 4.6, 6.0], "r²SCAN+rVV10": [-0.1, 1.06, 3.8, 5.5, 6.7], "optB88-vdW": [0.25, 1.3, 1.2, 3.4, 4.9], "RPBE": [0.51, 1.56, -1.6, 1.1, 3.0], "bonds_at_the_saddle": "C–H 1.48 Å", "log10_prefactor": 14.8}, {"step": "cyclo[CCHCHCHCH]* → CHCHCHCHC*", "rev-vdW-DF2": [-0.24, 1.07, 1.9, 3.9, 5.2], "r²SCAN+rVV10": [-0.19, 1.06, 2.0, 4.0, 5.3], "optB88-vdW": [-0.29, 1.13, 1.3, 3.3, 4.8], "RPBE": [-0.46, 1.06, 2.0, 4.0, 5.3], "bonds_at_the_saddle": "C–C 2.01 Å", "log10_prefactor": 13.3}, {"step": "CHCHCHCHC* → CCHCHCHC* + H*", "rev-vdW-DF2": [-0.28, 0.38, 10.7, 11.3, 11.7], "r²SCAN+rVV10": [-0.33, 0.32, 11.4, 11.9, 12.2], "optB88-vdW": [-0.19, 0.41, 10.4, 11.0, 11.4], "RPBE": [-0.08, 0.38, 10.7, 11.3, 11.7], "bonds_at_the_saddle": "C–H 1.38 Å", "log10_prefactor": 14.6}, {"step": "CCHCHCHC* → CCHCHCC* + H*", "rev-vdW-DF2": [-0.01, 0.83, 5.9, 7.2, 8.1], "r²SCAN+rVV10": [-0.2, 0.75, 6.8, 7.9, 8.8], "optB88-vdW": [0.1, 0.96, 4.5, 6.0, 7.1], "RPBE": [-0.12, 0.91, 5.0, 6.5, 7.5], "bonds_at_the_saddle": "C–H 1.61 Å", "log10_prefactor": 14.5}, {"step": "CCHCHCC* → CCHCHC* + C*", "rev-vdW-DF2": [-0.04, 1.28, 0.4, 2.7, 4.4], "r²SCAN+rVV10": [-0.12, 1.35, -0.3, 2.1, 3.8], "optB88-vdW": [-0.05, 1.14, 1.9, 4.0, 5.4], "RPBE": [-0.05, 1.12, 2.1, 4.1, 5.5], "bonds_at_the_saddle": "C–C 2.39 Å", "log10_prefactor": 14.0}, {"step": "CCH2CH2C* → CCH2CHC* + H*", "rev-vdW-DF2": [-0.06, 0.94, 4.4, 6.0, 7.0], "r²SCAN+rVV10": [-0.15, 0.89, 4.9, 6.4, 7.4], "optB88-vdW": [0.01, 1.06, 3.1, 4.9, 6.1], "RPBE": [-0.04, 1.08, 2.9, 4.7, 6.0], "bonds_at_the_saddle": "C–H 1.42 Å", "log10_prefactor": 14.2}, {"step": "CCH2CHC* → CCHCHC* + H*", "times": "2", "rev-vdW-DF2": [-0.28, 0.95, 4.3, 5.8, 6.9], "r²SCAN+rVV10": [-0.36, 0.94, 4.4, 5.9, 7.0], "optB88-vdW": [-0.15, 1.11, 2.6, 4.4, 5.7], "RPBE": [-0.19, 1.2, 1.7, 3.6, 5.0], "bonds_at_the_saddle": "C–H 1.52 Å", "log10_prefactor": 14.2}, {"step": "C* + H* → CH*", "times": "1/2", "rev-vdW-DF2": [-0.05, 0.89, 3.9, 5.6, 6.7], "r²SCAN+rVV10": [0.08, 0.97, 3.1, 4.9, 6.1], "optB88-vdW": [-0.09, 0.9, 3.8, 5.5, 6.7], "RPBE": [-0.12, 0.87, 4.1, 5.7, 6.9], "bonds_at_the_saddle": "C–H 1.51 Å", "log10_prefactor": 13.4}, {"step": "CH* + C* → CHC*", "times": "1/2", "rev-vdW-DF2": [-0.23, 1.12, 1.4, 3.5, 4.9], "r²SCAN+rVV10": [-0.16, 1.18, 0.8, 3.0, 4.5], "optB88-vdW": [-0.19, 1.12, 1.4, 3.4, 4.9], "RPBE": [-0.15, 1.17, 0.9, 3.0, 4.5], "bonds_at_the_saddle": "C–C 2.28 Å", "log10_prefactor": 13.3}, {"step": "CCHCHC* + CHC* → CHCCCHCHC*", "times": "1/2", "rev-vdW-DF2": [0.47, 1.54, -3.1, -0.3, 1.8], "r²SCAN+rVV10": [0.6, 1.69, -4.8, -1.6, 0.6], "optB88-vdW": [0.3, 1.46, -2.3, 0.4, 2.4], "RPBE": [0.37, 1.6, -3.8, -0.8, 1.3], "bonds_at_the_saddle": "C–C 1.76 Å", "log10_prefactor": 13.3}, {"step": "2 H* → H2*, with no saddle by assumption", "times": "21/4", "note": "Many starts of H2* fell apart as they relaxed on the learned potential PET-MAD, so the simulation lets it split and rejoin with no saddle, beside any path that has one. DFT didn't test that.", "reaction_energy_eV": {"rev-vdW-DF2": 1.48, "r²SCAN+rVV10": 1.76, "optB88-vdW": 1.35, "RPBE": 1.31}}, {"step": "H2* → H2(g)", "times": "21/4", "rev-vdW-DF2": [0.06, 0.06, 11.6, 11.6, 11.5], "r²SCAN+rVV10": [0.07, 0.07, 11.5, 11.5, 11.4], "optB88-vdW": [0.07, 0.07, 11.4, 11.4, 11.4], "RPBE": [-0.02, 0.0, 12.4, 12.2, 12.1], "log10_prefactor": 12.1}, {"step": "Ir* → Ir(s)", "reaction_energy_eV": {"rev-vdW-DF2": -0.52, "r²SCAN+rVV10": -0.51, "optB88-vdW": -0.49, "RPBE": -0.47}}]}, {"dose": "H2O", "sum": "1/2 CHCCCHCHC* + 5/2 CCHCHC* + 26 H2O(g) → 13 CO2(g) + 117/4 H2(g)", "steps": [{"step": "CHCCCHCHC* → CCHCHC* + CHC*", "times": "1/2", "rev-vdW-DF2": [-0.47, 1.07, 2.2, 4.1, 5.5], "r²SCAN+rVV10": [-0.6, 1.09, 1.9, 3.9, 5.3], "optB88-vdW": [-0.3, 1.15, 1.3, 3.3, 4.8], "RPBE": [-0.37, 1.23, 0.4, 2.6, 4.2], "bonds_at_the_saddle": "C–C 1.76 Å", "log10_prefactor": 13.5}, {"step": "CCHCHC* → CHCHC* + C*", "times": "3", "rev-vdW-DF2": [-0.35, 1.17, 1.0, 3.1, 4.6], "r²SCAN+rVV10": [-0.51, 1.11, 1.6, 3.6, 5.0], "optB88-vdW": [-0.35, 1.21, 0.6, 2.8, 4.3], "RPBE": [-0.3, 1.25, 0.2, 2.4, 4.0], "bonds_at_the_saddle": "C–C 1.73 Å", "log10_prefactor": 13.4}, {"step": "CHCHC* → CHC* + CH*", "times": "3", "rev-vdW-DF2": [-0.16, 1.4, -1.1, 1.4, 3.2], "r²SCAN+rVV10": [-0.22, 1.37, -0.8, 1.6, 3.4], "optB88-vdW": [-0.1, 1.43, -1.5, 1.1, 2.9], "RPBE": [-0.15, 1.45, -1.6, 1.0, 2.8], "bonds_at_the_saddle": "C–C 2.07 Å", "log10_prefactor": 13.7}, {"step": "H2O(g) → H2O*", "times": "26", "rev-vdW-DF2": [-0.72, 0.0, 5.3, 5.2, 5.2], "r²SCAN+rVV10": [-0.9, 0.0, 5.3, 5.2, 5.2], "optB88-vdW": [-0.71, 0.0, 5.3, 5.2, 5.2], "RPBE": [-0.29, 0.0, 5.3, 5.2, 5.2]}, {"step": "CHC* → CH* + C*", "times": "7/2", "rev-vdW-DF2": [0.23, 1.35, -0.8, 1.7, 3.4], "r²SCAN+rVV10": [0.16, 1.33, -0.7, 1.8, 3.5], "optB88-vdW": [0.19, 1.31, -0.4, 1.9, 3.6], "RPBE": [0.15, 1.32, -0.5, 1.9, 3.6], "bonds_at_the_saddle": "C–C 2.28 Å", "log10_prefactor": 13.5}, {"step": "CH* → C* + H*", "times": "13/2", "rev-vdW-DF2": [0.05, 0.94, 4.4, 6.0, 7.1], "r²SCAN+rVV10": [-0.08, 0.89, 4.9, 6.4, 7.4], "optB88-vdW": [0.09, 0.99, 3.9, 5.5, 6.7], "RPBE": [0.12, 0.99, 3.9, 5.5, 6.7], "bonds_at_the_saddle": "C–H 1.51 Å", "log10_prefactor": 14.2}, {"step": "2 H* → H2*, with no saddle by assumption", "times": "117/4", "values": "as above"}, {"step": "H2* → H2(g)", "times": "117/4", "values": "as above"}, {"step": "CO2* → CO2(g)", "times": "13", "rev-vdW-DF2": [0.62, 0.62, 9.2, 10.3, 11.0], "r²SCAN+rVV10": [0.79, 0.79, 7.4, 8.8, 9.7], "optB88-vdW": [0.61, 0.61, 9.3, 10.3, 11.1], "RPBE": [0.07, 0.07, 13.0, 13.1, 13.1], "log10_prefactor": 15.7}, {"step": "H2O* + O* → 2 OH*", "times": "26", "rev-vdW-DF2": [-0.44, 0.33, 9.3, 9.7, 10.0], "r²SCAN+rVV10": [-0.52, 0.4, 8.5, 9.1, 9.4], "optB88-vdW": [-0.45, 0.33, 9.2, 9.6, 9.9], "RPBE": [-0.38, 0.28, 9.8, 10.1, 10.3], "bonds_at_the_saddle": "O–H 1.16 Å, H–O 1.27 Å", "log10_prefactor": 12.6}, {"step": "OH* → H* + O*", "times": "52", "rev-vdW-DF2": [-0.29, 0.95, 4.5, 5.9, 7.0], "r²SCAN+rVV10": [-0.32, 0.99, 4.1, 5.6, 6.7], "optB88-vdW": [-0.26, 1.01, 3.9, 5.4, 6.5], "RPBE": [-0.27, 1.06, 3.2, 4.9, 6.1], "bonds_at_the_saddle": "O–H 1.39 Å", "log10_prefactor": 14.3}, {"step": "C* + O* → CO*", "times": "13", "rev-vdW-DF2": [-0.77, 1.3, -0.9, 1.5, 3.2], "r²SCAN+rVV10": [-0.7, 1.4, -1.9, 0.7, 2.5], "optB88-vdW": [-0.83, 1.34, -1.3, 1.1, 2.9], "RPBE": [-1.08, 1.45, -2.5, 0.2, 2.1], "bonds_at_the_saddle": "C–O 1.97 Å", "log10_prefactor": 13.0}, {"step": "CO* + O* → CO2*", "times": "13", "rev-vdW-DF2": [1.27, 1.66, -5.4, -2.3, -0.1], "r²SCAN+rVV10": [1.4, 1.81, -7.0, -3.6, -1.3], "optB88-vdW": [1.28, 1.67, -5.5, -2.4, -0.2], "RPBE": [1.3, 1.84, -7.3, -3.9, -1.5], "bonds_at_the_saddle": "C–O 1.68 Å", "log10_prefactor": 12.3}]}]}, "competing_reactions": {"fastest_steps_of_each_reactant_and_ligand": {"Ir(cod)(Cp)*": [{"step": "Ir(cod)(Cp)* → Ir(cod)* + (Cp)*", "values": "as above"}, {"step": "Ir(cod)(Cp)* → Ir(cyclo[CCH2CH2CHCHCH2CH2CH])(Cp)* + H*", "rev-vdW-DF2": [-1.72, 0.23, 11.8, 12.1, 12.3], "r²SCAN+rVV10": [-1.97, 0.24, 11.8, 12.0, 12.2], "optB88-vdW": [-1.66, 0.28, 11.3, 11.7, 11.9], "RPBE": [-1.98, 0.0, 13.0, 13.1, 13.1], "bonds_at_the_saddle": "C–H 1.40 Å", "log10_prefactor": 14.1}, {"step": "Ir(cod)(Cp)* → Ir(Cp)* + cod*", "note": "Its top is the highest of several saddles.", "rev-vdW-DF2": [-1.47, 0.48, 8.7, 9.4, 9.9], "r²SCAN+rVV10": [-1.56, 0.44, 9.1, 9.8, 10.2], "optB88-vdW": [-1.54, 0.54, 8.1, 8.9, 9.5], "RPBE": [-2.21, 0.25, 11.2, 11.5, 11.7], "bonds_at_the_saddle": "Ir–C 3.26 Å", "log10_prefactor": 13.6}, {"step": "Ir(cod)(Cp)* → Ir(cod)Cp(g)", "rev-vdW-DF2": [4.24, 4.24, -25.4, -17.4, -11.9], "r²SCAN+rVV10": [4.94, 4.94, -32.8, -23.6, -17.1], "optB88-vdW": [4.05, 4.05, -23.3, -15.7, -10.5], "RPBE": [0.86, 0.86, 10.7, 12.3, 13.1], "log10_prefactor": 19.9}], "H2O*": [{"step": "H2O* + O* → 2 OH*", "values": "as above"}, {"step": "H2O* → H2O(g)", "rev-vdW-DF2": [0.72, 0.72, 7.8, 9.0, 9.7], "r²SCAN+rVV10": [0.9, 0.9, 5.9, 7.4, 8.4], "optB88-vdW": [0.71, 0.71, 8.0, 9.1, 9.8], "RPBE": [0.29, 0.29, 12.4, 12.8, 13.0], "log10_prefactor": 15.3}, {"step": "H2O* → OH* + H*", "rev-vdW-DF2": [-0.73, 0.62, 7.1, 8.0, 8.5], "r²SCAN+rVV10": [-0.84, 0.68, 6.4, 7.3, 8.0], "optB88-vdW": [-0.72, 0.63, 6.9, 7.8, 8.4], "RPBE": [-0.65, 0.64, 6.8, 7.7, 8.3], "bonds_at_the_saddle": "O–H 1.41 Å", "log10_prefactor": 13.4}], "cod*": [{"step": "cod* → cyclo[CCH2CH2CHCHCH2CH2CH]* + H*", "rev-vdW-DF2": [-0.42, 0.41, 9.7, 10.2, 10.5], "r²SCAN+rVV10": [-0.59, 0.38, 10.0, 10.5, 10.8], "optB88-vdW": [-0.26, 0.58, 7.8, 8.7, 9.2], "RPBE": [-0.3, 0.65, 7.2, 8.1, 8.8], "bonds_at_the_saddle": "C–H 1.49 Å", "log10_prefactor": 13.8}, {"step": "cod* → cod(g)", "rev-vdW-DF2": [3.26, 3.26, -15.5, -9.5, -5.4], "r²SCAN+rVV10": [3.78, 3.78, -21.0, -14.1, -9.3], "optB88-vdW": [3.17, 3.17, -14.5, -8.7, -4.7], "RPBE": [1.5, 1.5, 3.3, 5.9, 7.8], "log10_prefactor": 19.1}], "(Cp)*": [{"step": "(Cp)* → cyclo[CCHCHCHCH]* + H*", "values": "as above"}]}, "the_precursor_alone": {"about": "One dose and purge of the precursor on the clean face at 400 °C, in rev-vdW-DF2's simulation.", "gases_given_off_less_taken_up_per_nm2": {"H2(g)": 7.4, "Ir(cod)Cp(g)": -1.6, "CpH(g)": 0.18}, "left_on_each_nm2": {"CHCHC*": 2.4, "CHCCCHCHC*": 1.7, "CCHCHCC*": 0.24, "CCHCHC*": 0.16}, "one_of_its_routes": "Ir(cod)Cp(g) → Ir(s) + 4/3 CHCCCHCHC* + 5/3 CHCHC* + 29/6 H2(g)", "steps": [{"step": "Ir(cod)Cp(g) → Ir(cod)(Cp)*", "values": "as above"}, {"step": "Ir(cod)(Cp)* → Ir(cod)* + (Cp)*", "values": "as above"}, {"step": "Ir(cod)* → Ir(cyclo[CCH2CH2CHCHCH2CH2CH])* + H*", "values": "as above"}, {"step": "Ir(cyclo[CCH2CH2CHCHCH2CH2CH])* → Ir* + cyclo[CCH2CH2CHCHCH2CH2CH]*", "values": "as above"}, {"step": "cyclo[CCH2CH2CHCHCH2CH2CH]* → cyclo[CCH2CH2CCHCH2CH2CH]* + H*", "values": "as above"}, {"step": "cyclo[CCH2CH2CCHCH2CH2CH]* → cyclo[CCCH2CH2CCHCH2CH2]* + H*", "values": "as above"}, {"step": "cyclo[CCCH2CH2CCHCH2CH2]* → cyclo[CCCH2CH2CHCCH2CH]* + H*", "values": "as above"}, {"step": "cyclo[CCCH2CH2CHCCH2CH]* → CCH2CH2CHCCH2CHC*", "values": "as above"}, {"step": "CCH2CH2CHCCH2CHC* → CCH2CH2CCCH2CHC* + H*", "values": "as above"}, {"step": "CCH2CH2CCCH2CHC* → CCH2CH2C* + CCH2CHC*", "values": "as above"}, {"step": "(Cp)* → cyclo[CCHCHCHCH]* + H*", "values": "as above"}, {"step": "cyclo[CCHCHCHCH]* → CHCHCHCHC*", "values": "as above"}, {"step": "CHCHCHCHC* → CCHCHCHC* + H*", "values": "as above"}, {"step": "CCHCHCHC* → CCHCHCC* + H*", "values": "as above"}, {"step": "CCHCHCC* → CCHCHC* + C*", "values": "as above"}, {"step": "CCH2CH2C* → CCH2CHC* + H*", "values": "as above"}, {"step": "CCH2CHC* → CCHCHC* + H*", "times": "2", "values": "as above"}, {"step": "CCHCHC* → CHCHC* + C*", "times": "5/3", "values": "as above"}, {"step": "C* + H* → CH*", "times": "4/3", "values": "as above"}, {"step": "CH* + C* → CHC*", "times": "4/3", "values": "as above"}, {"step": "CCHCHC* + CHC* → CHCCCHCHC*", "times": "4/3", "values": "as above"}, {"step": "2 H* → H2*, with no saddle by assumption", "times": "29/6", "values": "as above"}, {"step": "H2* → H2(g)", "times": "29/6", "values": "as above"}, {"step": "Ir* → Ir(s)", "values": "as above"}]}, "by_thermodynamics": {"about": "Each reactant's most favourable overall reaction by itself or with the film, whatever its rate, among the calculated solids and this network's gases, by rev-vdW-DF2's free energy at 300 °C.", "Ir(cod)Cp": {"reaction": "Ir(cod)Cp(g) → Ir(s) + 35/4 C(s) + 17/4 CH4(g)", "electronic energy, and free energy at 200, 300 and 400 °C with each gas at 1 bar, in eV": {"rev-vdW-DF2": [-5.72, -8.02, -8.45, -8.87], "r²SCAN+rVV10": [-5.9, -8.21, -8.64, -9.05], "optB88-vdW": [-5.9, -8.2, -8.63, -9.05], "RPBE": [-4.98, -7.28, -7.71, -8.12]}, "agreement": "The functionals agree on the sign at 300 °C, where they differ by up to 0.93 eV, or 11% of its mean size."}, "H2O": "none"}, "decomposition_in_the_gas": {"method": "Single points in Gaussian bases in our DFT code, on PBE0-D3(BJ) structures, for the single steps that a search with the learned potential OrbMol-v2 found likeliest. Saddles have transition-state theory's rates, and bonds that break without one a ceiling, from rejoining at every collision. The rates are for 10 Pa of the vapour in 100 Pa of N2, and are forward ones alone, so less is lost where the products rejoin. Surfaces, chains and routes of several steps aren't counted, and can be far faster. Against 5 measured rates of silanes' and aluminium alkyls' eliminations at high pressure, the rates were off by a mean factor of 18.1 in ωB97M-V, 19.8 in PBE0-D3(BJ) and 86.0 in r²SCAN-D4. As free-energy barriers, in ωB97M-V, 8 differences between them of over 0.2 eV (0.68 on average) were 29% off, and 100% had the right sign. So ωB97M-V missed our pass mark (tenfold, with differences under 50% off and 85% right in sign). No transition metal's rate was checked, nor the slowing at low pressure. These rates aren't in the simulation.", "Ir(cod)Cp": {"fastest_at_400_°C": "Ir(cod)Cp → Ir(cyclo[CH2CH2CHCHCH2CHCHCH])Cp + H", "doubts": ["A cyclic diene can pass its hydrogens to the metal and on to another ligand, or lose them as H2, in several steps, which the total lacks."], "log10 of a ceiling on the calculated channels' forward rate per second at 200, 300 and 400 °C": {"ωB97M-V": [-25.0, -17.6, -12.3], "PBE0-D3(BJ)": [-23.2, -16.1, -11.0], "r²SCAN-D4": [-22.3, -15.3, -10.4], "ωB97M(2)": [-25.1, -17.7, -12.4]}}, "H2O": {"fastest_at_400_°C": "H2O → OH + H", "log10 of a ceiling on the calculated channels' forward rate per second at 200, 300 and 400 °C": {"ωB97M-V": [-45.4, -36.0, -29.4], "PBE0-D3(BJ)": [-44.1, -35.0, -28.5], "r²SCAN-D4": [-44.1, -34.9, -28.5], "ωB97M(2)": [-45.7, -36.3, -29.6], "CCSD(T)": [-45.7, -36.3, -29.6]}}}}, "simulated_growth": {"about": "Simulated every 25 °C. Growth is the metal's atoms a nm² in the last cycle, and counts from 0.15. It's unlimited, as in chemical vapour deposition, if it's over 30 or if a dose of the precursor by itself still deposits over a quarter as much after 200 to 1,900 s of it, on the shared steps, which lack any traps or routes that this cycle's add. That deposit may then still be changing, by tenfold or more. What one reactant deposits otherwise is named at about that share, and etching is a net loss of the metal. Such rates assume an endless supply of gas. Self-limited growth needn't be saturated, since the cycle may clear the residues that stop a reactant by itself. A window is where growth is self-limited, the metal's share of the deposit is within 9 at.% of the film's, the precursor doesn't go on depositing with its residues, and no foreign solid is named. One is named only if it's favoured at the end of every dose (in unlimited growth, of the precursor's), among the elements and the incomplete set of compounds, nearly all binary, that were calculated. The face also has to hold over one atom a nm² of each of its foreign elements, even if only in whole ligands, so a solid may be favoured within a window too. Of several, the one that gains most for each of its atoms is named, though another may be more stable. Where the cycles swing, and no solid passes that test in all of them, one that passes it in over half of them is named. Wherever growth passed those tests as self-limited, up to five cycles were also run with the precursor's dose 100 times as long, and likewise with that of any co-reactant with Al or Zn. The precursor's part of a deposit is its metal, and that co-reactant's is all the rest. Unless that part was then under 4.5 atoms a nm², or under 7.5 times the usual growth, whole runs followed with the dose 10 and 100 times as long, and one that swings gives its mean. A rise from one length to the next is steep if each usual dose's length adds over 0.15 atoms a nm², and over a quarter of the usual growth. Growth doesn't count as self-limited where that part passes 45 atoms a nm² (80 for the precursor on a metal, with a co-reactant of Si or B, or with one of Al or Zn where the precursor alone deposits under 0.15) with or after a steep rise, even if it then levels off. Where the hundredfold dose gave under 45, but over 13.5 and over 22.5 times the usual growth, a dose 1,000 times as long was run too, which counts only if its own rise is steep. All those runs start from the clean face, which a longer dose can poison sooner, so a rise can be missed. The amounts are given up to 400 °C, and not for the further runs. All four functionals put every checked deposition from a halide, a carbonyl or RuO4 too far uphill, by about half of its enthalpy's mean size, so a lack of growth, or etching, may be false even where they agree.", "doubt": "In the model all sites are alike, and each fragment and top has the best place that was found, so on this face every site can act as the step's edge, and the terraces have no paths of their own. As the precursor lands, a ligand already lets go of much of its hold on the metal, so its binding includes that, and its first barriers aren't those of the whole molecule. Whether a search finds such a form is partly chance, and can make similar precursors' binding differ by over 2 eV. The precursor's carbon has no sink in the model's main runs, so any that stays shuts the face, and limits the growth by assumption. A lack of deposition by the precursor alone, or a window's upper end, is therefore no sign that it's stable. In the other limit, if its carbon can also become graphite with no barrier, which may be too easy, the precursor alone first goes on depositing at 400 °C in rev-vdW-DF2. Only bare C atoms and chains become graphite, so any other fragments can jam the face, and delay that by over 100 K. Whether rev-vdW-DF2 has a window rests on which adsorbates are assumed to crowd each other.", "rev-vdW-DF2": {"outcomes": {"50 to 300 °C": "no growth of Ir, with solid C favoured", "325 to 650 °C": "self-limited growth"}, "°C": [100, 150, 200, 250, 300, 350, 400], "Ir in a cycle": [0, 0, 0, 0, 0, 1.7, 1.7], "Ir from the precursor alone, with no sink for its carbon": [0, 0, 0, 0, 0, 0, 0], "Ir from the precursor alone, if its residues can form solids, and its carbon graphite, with no barrier": [0, 0, 0, 0, 0, 0, 1.9], "C left in broken ligands by its first dose": [26, 26, 26, 25, 22, 20, 20], "at_300_°C_where_the_cycles_give_no_growth": {"left_on_each_nm2": {"O*": 7.3, "CHCHC*": 4.8, "CHCCCHCHC*": 0.5}, "most_limiting_step": "None was confirmed. Making CHCCCHCHC* → CCHCHC* + CHC* ten times faster both ways raises the growth a few cycles later from 0.00015 to 0.01, the most of 31 tried that pile up no residue, but that gain fades. Over the last 20 of 200 more cycles the mean growth is 6.1e-05 with that haste, and 0.00012 without. No other step was followed so long."}}, "r²SCAN+rVV10": {"outcomes": {"50 to 350 °C": "no growth of Ir, with solid C favoured", "375 to 650 °C": "self-limited growth"}, "°C": [100, 150, 200, 250, 300, 350, 400], "Ir in a cycle": [0, 0, 0, 0, 0, 0, 1.7], "Ir from the precursor alone, with no sink for its carbon": [0, 0, 0, 0, 0, 0, 0], "Ir from the precursor alone, if its residues can form solids, and its carbon graphite, with no barrier": [0, 0, 0, 0, 0, 0, 1.9], "C left in broken ligands by its first dose": [17, 25, 24, 23, 23, 21, 20], "at_350_°C_where_the_cycles_give_no_growth": {"left_on_each_nm2": {"O*": 10, "CHCHC*": 3.4, "CHCCCHCHC*": 1.4, "CCH2CH2CCCH2CHC*": 0.067}}}, "optB88-vdW": {"outcomes": {"50 to 325 °C": "no growth of Ir, with solid C favoured", "350 to 650 °C": "self-limited growth"}, "°C": [100, 150, 200, 250, 300, 350, 400], "Ir in a cycle": [0, 0, 0, 0, 0, 1.9, 1.8], "Ir from the precursor alone, with no sink for its carbon": [0, 0, 0, 0, 0, 0, 0], "Ir from the precursor alone, if its residues can form solids, and its carbon graphite, with no barrier": [0, 0, 0, 0, 0, 0, 2.2], "C left in broken ligands by its first dose": [26, 26, 26, 26, 24, 20, 20], "at_325_°C_where_the_cycles_give_no_growth": {"left_on_each_nm2": {"O*": 7.4, "CHCHC*": 4.0, "CHCCCHCHC*": 0.9, "CCH2CH2CCCH2CHC*": 0.16}}}, "RPBE": {"outcomes": {"50 to 250 °C": "no growth of Ir, with solid C favoured", "275 °C": "self-limited growth, with solid C favoured", "300 to 650 °C": "self-limited growth"}, "°C": [100, 150, 200, 250, 300, 350, 400], "Ir in a cycle": [0, 0, 0, 0.084, 0.86, 0.85, 0.67], "Ir from the precursor alone, with no sink for its carbon": [0, 0, 0, 0.0076, 0, 0, 0], "Ir from the precursor alone, if its residues can form solids, and its carbon graphite, with no barrier": [0, 0, 0, 0.0099, 1.4, 7.8, 41], "C left in broken ligands by its first dose": [8.6, 9.6, 11, 12, 12, 10, 8.2], "at_250_°C_where_the_cycles_give_no_growth": {"left_on_each_nm2": {"O*": 3.4, "CHCHC*": 2.3, "C2*": 1.2, "CO*": 0.22}, "most_limiting_step": "CHC* → CH* + C*, in the dose and purge of H2O. Its barrier on the bare face is 1.32 eV. Made ten times faster both ways, it raises the growth a few cycles later from 0.084 to 0.18, the most of 39 tried that pile up no residue. Over the last 20 of 200 more cycles the mean growth is 0.18 with that haste, and 0.084 without."}}, "rev-vdW-DF2, if every adsorbate crowds every other": {"50 to 600 °C": "no growth of Ir, with solid C favoured", "625 to 650 °C": "self-limited growth, with solid C favoured"}}, "one_simulated_cycle": {"about": "Cycle 3 of rev-vdW-DF2's simulation at 375 °C, on each nm². Only the largest amounts are given.", "doses": [{"dose": "Ir(cod)Cp", "gases_given_off_less_taken_up": {"H2(g)": 6.2, "CO(g)": 3.3, "H2O(g)": 2.4, "Ir(cod)Cp(g)": -1.7, "CpH(g)": 0.1, "CO2(g)": 0.029}, "left_after_its_purge": {"CHCHC*": 3.5, "CHCCCHCHC*": 0.89, "CCHCHC*": 0.51, "O*": 0.29}}, {"dose": "H2O", "gases_given_off_less_taken_up": {"H2(g)": 47, "H2O(g)": -42, "CO2(g)": 18, "CO(g)": 0.3}, "left_after_its_purge": {"O*": 6.0}}]}, "simulated_window_up_to_400_°C": {"rev-vdW-DF2": "325 to 400 °C", "r²SCAN+rVV10": "375 to 400 °C", "optB88-vdW": "350 to 400 °C", "RPBE": "300 to 400 °C", "agreement": "All have one, and share 375 to 400 °C.", "rev-vdW-DF2, if every adsorbate crowds every other": "none", "what the precursor's own deposition leaves of each window if its carbon can also become graphite with no barrier": {"rev-vdW-DF2": "325 to 375 °C", "r²SCAN+rVV10": "375 °C", "optB88-vdW": "350 to 375 °C", "RPBE": "none"}, "caveat": "Within rev-vdW-DF2's window, a long dose of the precursor by itself favours solid C. It might go on decomposing on that solid, which the model can't show, so a real window may end far lower.", "solids_within_a_cycle": "At 375 °C rev-vdW-DF2 favours solid C after Ir(cod)Cp, by 1.37 eV an atom. The model keeps such atoms on top, for another dose to remove, so a real film may be less pure, or that solid.", "self-limited growth, without the window's other conditions": {"rev-vdW-DF2": "325 to 400 °C", "r²SCAN+rVV10": "375 to 400 °C", "optB88-vdW": "350 to 400 °C", "RPBE": "275 to 400 °C"}}}